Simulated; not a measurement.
{"formula": "Nb7W", "space_group": "I4/mmm", "property": "orbital make-up of the electronic states", "method": {"name": "r²SCAN, with Löwdin's projections of the states", "program": "our DFT code", "known_error": "In our tests on 61 crystals, our DFT code and VASP agreed within 0.05 eV on a centre and 1 point on a share nine times in ten, but another choice of orbitals often changes a share by 10 to 60% of itself, and typically moves a centre by 0.1 eV, or by 0.3 for an early metal's d and 0.7 for a metal's p."}, "notes": ["Our DFT code projects the states on free atoms' orbitals, made orthogonal by Löwdin's method, and our own script averages over energy, so counts and shares are approximate.", "A shell's centre is the mean energy of the middle 80% of its filled states, over all its element's atoms, and its marks are the means around their 10% and 90% points. Its count includes its share of the bonds, so a formally empty shell has one too.", "Energies are from the Fermi level, and states are counted down to −17 eV. A shell may have gaps between its marks, so its centre is a mean and needn't be a level. Weight in a distant band can pull a mark far out, and the centre too.", "Densities of states are of both spins, and are converged to about 5%, except beside narrow peaks and in dips. Those at the Fermi level are averaged over about 0.1 eV, so beside a steep edge they take in its tail.", "The rest of the states lies in shells that aren't named, such as most elements' outer s, or in no orbital, as between the atoms. Most metals' empty p shells aren't projected on, so their neighbours' counts and shares take in part of that weight.", "These states are calculated without spin–orbit coupling, which would split W 5d."], "structure": {"cell": {"a": 4.641, "c": 13.149}, "sites": [["Nb", "2a", 0, 0, 0], ["Nb", "4e", 0, 0, 0.2511], ["Nb", "8g", 0, 0.5, 0.1226], ["W", "2b", 0, 0, 0.5]], "relaxed_in": "r²SCAN", "starting_structure": "a calculated one from the Alexandria database"}, "values": {"filled_shells": {"Nb 4d": {"electrons_per_atom": 4.2, "centre_eV": -1.71, "lower_mark_eV": -3.4, "upper_mark_eV": -0.3}, "W 5d": {"electrons_per_atom": 4.9, "centre_eV": -1.89, "lower_mark_eV": -3.4, "upper_mark_eV": -0.4}}, "states_at_the_fermi_level_per_eV_per_atom": 1.21, "mean_states_per_eV_per_atom_in_ranges_from_the_fermi_level": {"−1.5 to 0 eV": 1.41, "−0.3 to 0 eV": 1.5, "0 to 0.3 eV": 1.05, "0 to 1.5 eV": 0.59}, "shares_at_the_fermi_level_percent": {"Nb 4d": 78, "W 5d": 8, "the rest": 14}, "states_at_the_fermi_level_per_eV_per_atom_of_its_element": {"Nb 4d": 1.07, "W 5d": 0.81}}, "ground_state": {"method": "r²SCAN", "program": "our DFT code", "energy_above_hull_meV_per_atom": 7, "magnetic_order": "none"}, "notes_on_the_results": {"notes": ["Within 1.5 eV of the Fermi level the density of states, per eV and atom and averaged over about 0.1 eV, is highest (1.88) at −0.35 eV. It stays above half of that from −1.93 to +0.23 eV, which reaches beyond those 1.5 eV. Within 1.5 eV of the Fermi level it is lowest (0.39) at +0.95 eV."]}, "run_times": {"this_property": ["Our DFT code, r²SCAN single point with density of states (8 atoms, 8×8×8 k-mesh, 15×15×15 k-mesh for the density of states): 14 s on 16 vCPUs (AMD EPYC)."]}}